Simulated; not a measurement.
{"formula": "Mg7NiSi4O16", "space_group": "P-1", "property": "band gap and magnetic moments under pressure", "method": {"name": "r²SCAN+U (U = 2.4 eV on Ni), from cells of slightly less and more volume with the shape and atoms relaxed, at 0 K", "program": "dft", "known_error": "In our tests of r²SCAN on nine mostly stiff crystals without moments, the gap's dE/d ln V was on average 1.0 eV from the measured one and its dE/dP 7 meV per GPa, though a soft crystal's error per GPa can be many times that, and those tests say nothing of a magnet's slopes."}, "notes": ["The remaining notes are on the crystal's structure and ground state.", "In our tests on oxides of divalent Mn or Ni, the gap in r²SCAN with a U was mostly too narrow, by up to 1.8 eV.", "r²SCAN+U can choose the wrong magnetic order, or give one to a crystal that really has none."], "caution": "The crystal's structure or ground state is in some doubt; see the notes after the results.", "values": {"gap_slope_with_pressure_meV_per_GPa": 13.3, "gap_slope_with_log_volume_eV": -1.76, "least_direct_gap_slope_with_log_volume_eV": -2.72, "log_moment_slope_with_log_volume": -0.01, "hydrostatic_bulk_modulus_GPa": 132}, "structure": {"cell": {"a": 4.75, "b": 5.962, "c": 10.192, "alpha": 89.88, "beta": 89.9, "gamma": 90.03}, "sites": [["Mg", "1a", 0, 0, 0], ["Mg", "1c", 0, 0.5, 0], ["Mg", "1f", 0.5, 0, 0.5], ["Mg", "2i", 0.0095, 0.7509, 0.7236], ["Mg", "2i", 0.4904, 0.7487, 0.2235], ["Ni", "1h", 0.5, 0.5, 0.5], ["Si", "2i", 0.0746, 0.2513, 0.5936], ["Si", "2i", 0.4256, 0.2497, 0.0937], ["O", "2i", 0.2202, 0.2504, 0.4458], ["O", "2i", 0.2236, 0.0334, 0.6626], ["O", "2i", 0.2236, 0.4686, 0.6634], ["O", "2i", 0.2344, 0.7502, 0.9084], ["O", "2i", 0.266, 0.7512, 0.4073], ["O", "2i", 0.2754, 0.4671, 0.1627], ["O", "2i", 0.2758, 0.0318, 0.1629], ["O", "2i", 0.2784, 0.2502, 0.9464]], "relaxed_in": "r²SCAN+U (U = 2.4 eV on Ni)", "starting_structure": "a guess, made by putting other elements into another crystal's structure, and relaxing or resizing it with learned potentials"}, "ground_state": {"method": "r²SCAN+U", "program": "dft", "energy_above_hull_meV_per_atom": 0, "band_gap_eV": 4.3, "magnetic_order": "ferromagnetic", "kind_of_order_is_decided_in_this_method": false}, "notes_on_the_results": {"notes": ["With 2% less and more volume (steps of 0.02 in ln V), and the shape and atoms relaxed, in the same magnetic order, the pressure changes by +2.76 and −2.53 GPa, which is a bulk modulus of 132 GPa. Each 1% of volume changes a by 0.22%, b by 0.34% and c by 0.44%, and the angles too.", "The r²SCAN+U gap changes by +34 meV when squeezed and by −36 meV when stretched, so dE/d ln V is −1.76 eV and dE/dP is 13.3 meV per GPa.", "The least direct gap changes by +53 meV when squeezed and by −56 meV when stretched, so its dE/d ln V is −2.72 eV and its dE/dP is 20.6 meV per GPa.", "The integral of the spin density's size, which is 0.07 μB per atom, changes by +0.03% when squeezed and by −0.03% when stretched, so d ln m/d ln V is −0.01. The net moment doesn't change.", "The remaining notes are on the crystal's structure and ground state.", "The magnetic order is undecided, since the lowest states are too close to rank with confidence.", "The gap depends on the order: in r²SCAN+U and on the same k-points, another state, with opposed spins and no net moment, has a gap that is 0.09 eV wider."]}, "run_times": {"this_property": ["r²SCAN+U relaxation in a fixed cell, 9 runs (28 atoms, 128 k-points, spin-polarised): from 34 s (2 steps) to 92 s (5 steps) on 16 vCPUs, summing to 9.5 min.", "r²SCAN+U single point with band energies, 3 runs (28 atoms, 128 k-points, spin-polarised): from 30 s to 40 s (both of those: bands at 58 k-points) on 16 vCPUs, summing to 1.7 min.", "Together these used 3.0 vCPU-hours."]}}